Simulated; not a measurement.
{"formula": "K2CrF8", "space_group": "C2/m", "property": "magnetic ground state among collinear orders", "method": {"name": "r²SCAN", "program": "dft", "known_error": "On insulators without a U in our tests, it told rightly whether a magnet has a net moment or is an antiferromagnet in 124 of 135, missed measured ordered moments by 0.4 μB on average, and gave an order to 9 of 22 that really have none. Its competing phases and elements may have used any of our builds. Put on one zero, their energies agreed within 0.13 meV per atom in nine of ten, but about one magnetic run in fifty ended in another state."}, "notes": ["The moments are spins alone, and a site's is that within a sphere whose radius is about 0.4 of its atom's shortest bond.", "A label such as F1 counts that element's sites, in the structure's order."], "caution": "Some of these results are doubtful; see the notes after them.", "structure": {"cell": {"a": 10.805, "b": 7.804, "c": 4.895, "beta": 114.52}, "sites": [["K", "4i", 0.3282, 0, 0.6937], ["Cr", "2a", 0, 0, 0], ["F", "4i", 0.0974, 0, 0.7942], ["F", "4i", 0.4275, 0, 0.2936], ["F", "8j", 0.1089, 0.1608, 0.2397]], "relaxed_in": "r²SCAN", "starting_structure": "a calculated one from the Alexandria database"}, "values": {"magnetic_order": "ferrimagnetic", "kind_of_order_is_decided_in_this_method": false, "net_moment_μB_per_formula_unit": 0.0, "site_moments_μB": {"Cr": 0.83, "F1": -0.04, "F2": -0.48}, "list_of_orders": [{"order": "parallel spins on Cr with F2 opposed", "energy_meV_per_magnetic_atom": 0}, {"order": "spins opposed in none of the Cr–Cr pairs at 4.89 Å and all at 6.66 Å, with other directions of the spins on F (a net 0.0 μB per formula unit)", "energy_meV_per_magnetic_atom": 0.4}, {"order": "spins opposed in none of the Cr–Cr pairs at 4.89 Å and half at 6.66 Å", "energy_meV_per_magnetic_atom": 0.5}, {"order": "spins opposed in none of the Cr–Cr pairs at 4.89 Å and all at 6.66 Å, with other directions of the spins on F (a net 1.0 μB per formula unit)", "energy_meV_per_magnetic_atom": 0.5}, {"order": "spins opposed in all of the Cr–Cr pairs at 4.89 Å and none at 6.66 Å", "energy_meV_per_magnetic_atom": 0.9}]}, "ground_state": {"method": "r²SCAN", "program": "dft", "energy_above_hull_meV_per_atom": 32}, "notes_on_the_results": {"notes": ["By their coarse meshes of k-points, the list's energies can be several meV off.", "The lowest orders that were compared lie within 1 meV per magnetic atom of each other, so in this method the crystal would order only below about 10 K, if at all, unless other pairs of spins couple more strongly.", "The magnetic order is undecided, since the lowest states are too close to rank with confidence. One of them has opposed spins and no net moment, and the values are for another.", "This is the lowest state found from 31 collinear starts. The list's distances and energies, per Cr, are from rougher runs with fewer k-points, on one structure close to the final one. In the rougher runs, an opposed order at +0.9 meV per Cr has a gap in r²SCAN that is 0.10 eV wider than parallel spins'. Spins are opposed in all of the contacts between its F₂ radicals and their nearest Cr atoms, at 4.23 to 4.34 Å. In the list, each spin on F was started as it lies to its nearest metal spin in this state, unless it has other directions. The list leaves out further states.", "Without a U, the gap in r²SCAN of a compound with moments on an open d shell can be several times too narrow."]}}